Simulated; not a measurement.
{"property": "core-level binding energies and their shifts (XPS)", "surface": "amorphous SiO₂ with 4.1 OH per nm²", "species": "AlMe3 (trimethylaluminium), after a reaction on the surface. It is split into C2H6Al (bonded to the surface's O) and CH3 (bonded to the surface's Si). Within the adsorbate 1 Al–C bond opened. Within the slab 1 Si–O bond opened.", "series": ["Core levels of the products of the adsorption of the methylaluminium chlorides on amorphous SiO₂ with 4.1 OH per nm², changing the number of Cl", "Core levels of the products of the adsorption of compounds of Al on amorphous SiO₂ with 4.1 OH per nm², changing the ligands", "Core levels of the products of the adsorption of the compounds MMe3 on amorphous SiO₂ with 4.1 OH per nm², changing the central atom M", "Core levels of the products of the adsorption of AlMe3 on hydroxylated amorphous oxides, changing the oxide", "Core levels of the products of the adsorption of AlMe3 on hydroxylated SiO₂, changing its form and face", "Core levels of the products of the adsorption of AlMe3 on the metals, nitrides and oxides that meet in selective deposition, changing the surface", "Core levels of the products of the adsorption of AlMe3 on amorphous SiO₂, changing how the surface is ended"], "slab": "The slab was cut from a glass that the learned potential PET-MAD-S 1.6 quenched from the melt, and that r²SCAN+rVV10 relaxed to zero stress. Its lower part is held, and the cut bonds there are capped with H or OH. That potential chose which silanols to condense, and annealed the top, and r²SCAN+rVV10 then chose among several forms. Here its cell has 60 O, 29 Si, 21 H, Al and 3 C in all, on 1.45 nm², which makes 0.69 of the added species per nm². This is one patch of 1.5 nm² of one glass, whose sites differ from each other and from other patches'. It has strained small rings, and hollows about 5 Å deep. The clean face is metastable, as a rearranged form of a slab of 101 atoms lies about 1.6 eV lower in r²SCAN+rVV10.", "definition": "A binding energy is the energy that takes one electron out of that atom's core shell, with the other electrons relaxed and the nuclei held, as in the main line of an X-ray photoelectron spectrum (XPS). It counts from the clean face's vacuum level, with the substrate's own lines held where they are on the clean face, as spectra are aligned in practice. A measured spectrum counts from the sample's Fermi level, and so lies several eV lower, so it's the distances between the lines here, the substrate's included, that compare with one. A shift is this line less the other, so that a positive one is a higher binding energy. Its initial-state part is the change in the depth of the shell's Kohn–Sham level without a hole, and its final-state part is the rest, which is negative where the hole is better screened. Satellites, multiplets and vibrations are left out.", "method": "Plane-wave PAW DFT in VASP 6.6.1, in r²SCAN, HSE06 and PBEsol, all on that one structure, with a cutoff of 450 eV, real-space projectors, Gaussian smearing of 0.05 eV, the Γ point, and the Coulomb kernel cut off across the vacuum. The PAW files are O, Si_GW, H, Al_GW and C. Each energy is the difference of two self-consistent total energies, with and without the hole (ΔSCF). The hole is spherical and has no spin, and the rest of the core is frozen. The runs have no spin. The electron leaves the slab. Our own classical correction turns the thin slab, with a hole in every cell, into a thick solid with one hole. It treats the hole as a charge in a layered dielectric (after Komsa and Pasquarello, Phys. Rev. Lett. 110, 095505, 2013), whose permittivity is the slab's own answer to a field in r²SCAN. With a hole the bands' fillings are held, with few or no empty bands, so VASP's warnings of too few bands and of their order are expected. The energy is minimised until a step gains under 3 meV, or for at most 16 steps (twice, if those still gain over 30), in PBEsol from the ground state's orbitals, and then in each other functional from the last one's. That aims at the state which grows out of the ground state, though where the hole pulls an empty level down, electrons can drift into it. Charges are Bader's, from critic2, and count the hole's own. They're only a rough guide to a shift, since a hole makes its atom's basin swell, and the border between two atoms of one element moves easily. So a species' gain of Bader electrons overstates what the hole draws from the slab, most of all where its atom is bonded to the surface. A bond here is a distance within about 0.4 Å of the sum of two covalent radii. For H that is 0.3 Å, so a line's fragment may be named without an H that bridges to the surface.", "scale": "The calculation gives only differences, so each functional is made to match one measured line of each element, which no shift depends on: Al 2p3/2 at 72.7 eV from the Fermi level in aluminium (as given by Preobrajenski et al., 2021), with HSE06 made to match r²SCAN on AlCl3 gas instead; C 1s at 290.84 eV in CH4 gas (as given by Wang and Chong, 2025); O 1s at 539.9 eV in H2O gas (as given by Ozaki et al., 2016); Si 2p3/2 at 107.1 eV in SiH4 gas (our estimate from the 107.3 eV that Ozaki et al., 2016 give for Si 2p, which we take for the doublet's centre). ", "known_errors": "Our lab check was on OH, water and small molecules on oxides, half of them on TiO₂. r²SCAN missed 14 measured shifts between two lines of one element in one sample by 0.30 eV on average, or 11% of their mean size (HSE06 by 0.31 eV and PBEsol by 0.29 eV), and by 1.1 at most, and had the right sign in 14 of the 14 of 0.2 eV or more. It missed 4 distances between lines of unlike elements by 0.34 eV on average, or 0.16% (HSE06 by 0.26 eV and PBEsol by 0.53 eV), and by 0.5 at most. That met our own marks. It had no case like this one, with such a species on this sort of substrate, so these values' errors may be larger. The scale of Al is set in a metallic crystal, and carries over to other materials less well. On such scales r²SCAN's binding energies of gases were off from measurements by -0.1 to +0.1 eV for Sn, -1.2 to -0.3 eV for Ti, -1.1 to -0.3 eV for Cr, +0.3 to +0.4 eV for Fe and +0.2 to +0.9 eV for Co (at most 0.3%), and no other element was tested. A distance between such a line and another element's has that error too, and shifts between like compounds should be surer. On the molecules by which we chose the PAW files, r²SCAN's shifts differed on average from those of all-electron PySCF, whose whole core relaxes, by 0.15 eV for Al (6%; 6 molecules; 0.09 eV in the final-state part alone), 0.05 eV for C (1%; 10 molecules; 0.03 eV in the final-state part alone), 0.03 eV for O (2%; 8 molecules; 0.05 eV in the final-state part alone) and 0.18 eV for Si (7%; 6 molecules; 0.11 eV in the final-state part alone). In tests on a few insulators and semiconductors, a line moved by 0.03 eV on average and 0.16 at most with the holes twice as far apart, at the same coverage (21 holes, in PBEsol); by 0.03 eV on average and 0.10 at most with a thicker slab (9 holes, in PBEsol); by 0.01 eV on average and 0.08 at most with a finer k-mesh (15 holes, in PBEsol); by 0.03 eV on average and 0.13 at most with a cutoff of 600 eV and exact projectors (9 holes, in r²SCAN). Between our thin slabs of one compound, the distance of the substrate's own lines from each other varies by up to about 0.4 eV (0.7 in SrTiO₃). No shift of a surface species from a free molecule was checked against measurements, and such a one also has the error of the face's vacuum level. The lines are for this coverage, and include the field of the species in the other cells. In three PBEsol tests outside metals, a quarter of the coverage moved a line by 0.14 to 0.37 eV, or 14 to 27% of the species' change to the vacuum level. A line also depends on its structure: bonds 0.02 Å shorter moved one molecule's Hf 4f by 0.22 eV.", "substrate": {"about": "Its own lines are of a hole on one atom near the clean slab's middle, which is only 5 Å under its outermost atoms, moved by their initial-state shifts to the mean of that element's atoms there.", "binding_energy_eV": {"Si 2p3/2": {"r²SCAN": 108.86, "HSE06": 108.91, "PBEsol": 108.59}, "O 1s": {"r²SCAN": 538.2, "HSE06": 538.17, "PBEsol": 538.16}}, "standard_deviation_of_those_atoms'_levels_in_r²SCAN_eV": {"Si": 0.18, "O": 0.16}, "electronic_permittivity_in_the_slab's_middle_in_r²SCAN": 2.3, "change_of_the_vacuum_level_from_the_clean_face's_in_r²SCAN_eV": -0.27}, "lines": [{"line": "Al 2p3/2", "atom": "Al1", "which_is": "Al in C2H6Al, bonded to 2 C, and to 2 O of the surface", "atoms_like_it_with_itself": 1, "bond_lengths_ang": {"C": [1.96, 1.97], "surface O": [1.75, 2.04]}, "height_over_the_clean_face's_outermost_heavy_atom_ang": -0.4, "binding_energy_eV": {"r²SCAN": 79.1, "HSE06": 79.07, "PBEsol": 78.96}, "shifts": [{"from": "free AlMe3's Al bonded to 3 C", "eV": {"r²SCAN": -0.24, "HSE06": -0.24, "PBEsol": -0.36}, "initial-state_part_in_r²SCAN_eV": 0.56, "final-state_part_in_r²SCAN_eV": -0.8}], "in_r²SCAN": {"bader_charge_without_and_with_the_hole_e": [2.36, 2.56], "species'_gain_of_bader_electrons_with_the_hole": 0.22, "correction_for_the_hole's_images_already_included_eV": 2.31}}, {"line": "C 1s", "atom": "C2", "which_is": "C in CH3, bonded to 3 H, and to Si of the surface", "atoms_like_it_with_itself": 1, "bond_lengths_ang": {"H": [1.09, 1.09, 1.09], "surface Si": [1.82]}, "height_over_the_clean_face's_outermost_heavy_atom_ang": 0.7, "binding_energy_eV": {"r²SCAN": 290.57, "HSE06": 290.62, "PBEsol": 290.6}, "shifts": [{"from": "free AlMe3's C bonded to 3 H and Al", "eV": {"r²SCAN": 1.11, "HSE06": 1.14, "PBEsol": 1.05}, "initial-state_part_in_r²SCAN_eV": 1.59, "final-state_part_in_r²SCAN_eV": -0.48}], "in_r²SCAN": {"bader_charge_without_and_with_the_hole_e": [-0.8, -1.45], "species'_gain_of_bader_electrons_with_the_hole": 0.21, "correction_for_the_hole's_images_already_included_eV": 2.39}}, {"line": "C 1s", "atom": "C3", "which_is": "C in C2H6Al, bonded to 3 H and Al", "atoms_like_it_with_itself": 2, "bond_lengths_ang": {"H": [1.09, 1.1, 1.1], "Al": [1.96]}, "height_over_the_clean_face's_outermost_heavy_atom_ang": 0.5, "binding_energy_eV": {"r²SCAN": 288.84, "HSE06": 288.88, "PBEsol": 288.89}, "shifts": [{"from": "free AlMe3's C bonded to 3 H and Al", "eV": {"r²SCAN": -0.62, "HSE06": -0.6, "PBEsol": -0.65}, "initial-state_part_in_r²SCAN_eV": 0.17, "final-state_part_in_r²SCAN_eV": -0.79}], "in_r²SCAN": {"bader_charge_without_and_with_the_hole_e": [-0.62, -1.35], "species'_gain_of_bader_electrons_with_the_hole": 0.09, "correction_for_the_hole's_images_already_included_eV": 2.37}}, {"line": "O 1s", "atom": "O4", "which_is": "surface O bonded to Si, and to Al of the species", "atoms_like_it_with_itself": 1, "bond_lengths_ang": {"Si": [1.58], "species Al": [1.75]}, "height_over_the_clean_face's_outermost_heavy_atom_ang": -2.2, "binding_energy_eV": {"r²SCAN": 536.61, "HSE06": 536.56, "PBEsol": 536.61}, "shifts": [{"from": "the substrate's own line", "eV": {"r²SCAN": -1.6, "HSE06": -1.61, "PBEsol": -1.55}, "initial-state_part_in_r²SCAN_eV": -1.42, "final-state_part_in_r²SCAN_eV": -0.18}], "in_r²SCAN": {"bader_charge_without_and_with_the_hole_e": [-1.62, -0.9], "correction_for_the_hole's_images_already_included_eV": 2.18}}, {"line": "Si 2p3/2", "atom": "Si5", "which_is": "surface Si bonded to 3 O, and to C of the species", "atoms_like_it_with_itself": 1, "bond_lengths_ang": {"O": [1.61, 1.63, 1.71], "species C": [1.82]}, "height_over_the_clean_face's_outermost_heavy_atom_ang": -0.9, "binding_energy_eV": {"r²SCAN": 108.87, "HSE06": 108.93, "PBEsol": 108.67}, "shifts": [{"from": "the substrate's own line", "eV": {"r²SCAN": 0.01, "HSE06": 0.01, "PBEsol": 0.09}, "initial-state_part_in_r²SCAN_eV": 0.0, "final-state_part_in_r²SCAN_eV": 0.01}], "in_r²SCAN": {"bader_charge_without_and_with_the_hole_e": [3.1, 2.95], "correction_for_the_hole's_images_already_included_eV": 2.26}}, {"line": "O 1s", "atom": "O6", "which_is": "surface O bonded to 2 Si, and to Al of the species", "atoms_like_it_with_itself": 1, "bond_lengths_ang": {"Si": [1.68, 1.71], "species Al": [2.04]}, "height_over_the_clean_face's_outermost_heavy_atom_ang": -0.7, "binding_energy_eV": {"r²SCAN": 539.27, "HSE06": 539.25, "PBEsol": 539.2}, "shifts": [{"from": "the substrate's own line", "eV": {"r²SCAN": 1.06, "HSE06": 1.08, "PBEsol": 1.04}, "initial-state_part_in_r²SCAN_eV": 1.2, "final-state_part_in_r²SCAN_eV": -0.14}], "in_r²SCAN": {"bader_charge_without_and_with_the_hole_e": [-1.66, -0.96], "correction_for_the_hole's_images_already_included_eV": 2.26}}], "agreement_of_the_functionals": {"shifts_whose_sign_they_agree_on": 5, "shifts_whose_sign_they_disagree_on": 0, "other_shifts_within_0.1_eV_of_zero_in_one_or_more": 1, "their_mean_span": "0.07 eV, or 9% of the shifts' mean size"}, "clean_face's_top_atoms'_binding_energies_in_r²SCAN_eV": ["O bonded to H and Si, 0.0 Å deep: 537.80", "O bonded to H and Si, 0.4 Å deep: 538.92", "Si bonded to 4 O, 1.7 Å deep: 108.88", "O bonded to 2 Si, 2.8 Å deep: 538.15"], "structure": {"about": "In Å, with z along the outward normal. The atoms with lines are numbered, and the rest of the species and the slab's nearest atoms follow.", "cell_ang": [[12.048, 0.0, 0.0], [-0.184, 12.041, 0.0], [0.0, 0.0, 22.0]], "atoms": ["Al1 0.00 0.00 0.00", "C2 3.28 -2.31 1.07", "C3 -1.75 -0.07 0.88", "O4 0.04 0.23 -1.73", "Si5 2.40 -1.91 -0.48", "O6 0.70 -1.90 -0.25", "C 1.30 1.02 1.07", "H 2.14 0.47 1.49", "H 0.80 1.49 1.92", "H 1.74 1.82 0.47", "H -2.60 -0.32 0.26", "H -1.97 0.90 1.35", "H -1.74 -0.79 1.71", "H 4.35 -2.26 0.90", "H 3.03 -1.61 1.87", "H 3.03 -3.32 1.40", "Si -0.54 1.25 -2.79", "O 2.71 -0.43 -1.05", "O 2.66 -3.09 -1.58", "Si -0.31 -3.07 -0.91", "H -4.53 -1.22 -0.73", "H -3.73 1.11 -1.22", "H -0.84 3.06 0.71", "O -1.74 2.09 -2.02", "O -1.79 -2.47 -0.99", "O -4.38 -2.13 -0.42", "O -4.62 0.88 -0.93", "O -1.08 0.52 -4.14", "O 0.24 -3.48 -2.37", "O 0.56 2.29 -3.37", "O -0.35 -4.36 0.09", "Si 1.79 -3.58 -2.86", "Si 3.68 0.54 -1.89", "O -0.75 3.64 -0.04", "Si -3.29 -3.12 -1.05", "O 2.96 1.84 -2.54", "H 0.11 -5.17 -0.15", "O 4.84 1.10 -0.91", "O 4.39 -0.44 -2.96"]}, "run_times": ["the ground state of a slab in VASP, in PBEsol and then r²SCAN and then HSE06, with its answer to a field (114 atoms): 800 s on 16 vCPUs (AMD EPYC).", "a core hole of a slab in VASP, in PBEsol and then r²SCAN and then HSE06, 6 runs (114 atoms): 465 to 602 s each on 16 vCPUs (AMD EPYC, Intel Xeon)."]}